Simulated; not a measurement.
{"formula": "Zr2B3", "space_group": "Cmcm", "property": "electric field gradients and quadrupole couplings", "method": {"name": "r²SCAN", "program": "dft", "known_error": "In our tests on 74 crystals, 83 quadrupole couplings of various elements lay typically 10% from the measured ones, and within 25% four times in five, though small ones can be far off."}, "notes": ["The gradients are for atoms at rest. Vzz is the tensor's principal value of largest size. A coupling is the size of eQVzz/h, for the isotope's tabulated quadrupole moment Q (Stone, IAEA, INDC(NDS)-0833, 2021). A site's number counts its element's sites in the structure's order."], "caution": "Some of these results are doubtful; see the notes after them.", "values": {"sites": {"Zr1": {"Vzz_1e21_V_per_m2": 3.93, "asymmetry": 0.06, "isotope": "91Zr", "quadrupole_coupling_size_MHz": 16.7, "highest_NQR_line_MHz": 5.01}, "Zr2": {"Vzz_1e21_V_per_m2": -4.47, "asymmetry": 0.25, "isotope": "91Zr", "quadrupole_coupling_size_MHz": 19.0, "highest_NQR_line_MHz": 5.64}, "B1": {"Vzz_1e21_V_per_m2": 0.07, "asymmetry": 0.58, "Vzz_axis": "along a", "isotope": "11B", "quadrupole_coupling_size_MHz": 0.065, "highest_NQR_line_MHz": 0.034}, "B2": {"Vzz_1e21_V_per_m2": 0.09, "asymmetry": 0.73, "Vzz_axis": "along a", "isotope": "11B", "quadrupole_coupling_size_MHz": 0.085, "highest_NQR_line_MHz": 0.046}, "B3": {"Vzz_1e21_V_per_m2": 0.07, "asymmetry": 0.2, "Vzz_axis": "along b", "isotope": "11B", "quadrupole_coupling_size_MHz": 0.065, "highest_NQR_line_MHz": 0.033}}}, "structure": {"cell": {"a": 3.541, "b": 20.433, "c": 3.198}, "sites": [["Zr", "4c", 0, 0.0674, 0.25], ["Zr", "4c", 0, 0.7982, 0.25], ["B", "4c", 0, 0.3873, 0.25], ["B", "4c", 0, 0.4776, 0.25], ["B", "4c", 0, 0.6581, 0.25]], "relaxed_in": "r²SCAN", "starting_structure": "a calculated one, made by putting other elements into a structure from the Materials Project or the Crystallography Open Database and relaxing it with the learned potential PET-OMat"}, "ground_state": {"method": "r²SCAN", "program": "dft", "energy_above_hull_meV_per_atom": 28, "magnetic_order": "none"}, "notes_on_the_results": {"notes": ["By Löwdin's projections, B1's p orbital along the axis of Vzz holds 0.91 electrons, and the two across it 0.84 each on average; B2's p orbital along the axis of Vzz holds 0.91 electrons, and the two across it 0.84 each on average; B3's p orbital along the axis of Vzz holds 0.92 electrons, and the two across it 0.87 each on average. These counts move charge from anions to cations, so they compare only between sites with like neighbours, and to about 0.03 electron. In our tests an imbalance of under 0.2 electron followed the gradient poorly.", "At Zr1 and Zr2, a coarser mesh of k-points may change the gradient by up to a quarter, or by 0.04 × 10²¹ V/m² where it is small."]}, "run_times": {"this_property": ["r²SCAN single point with electric field gradients, 2 runs (10 atoms): 5 s (1,600 k-points) and 13 s (3,420 k-points) on 16 vCPUs (AMD EPYC).", "r²SCAN single point (10 atoms, 768 k-points): 19 s on 4 vCPUs (AMD EPYC).", "Together these used 6.1 vCPU-minutes."]}}